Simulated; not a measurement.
{"formula": "GeTe", "space_group": "R3m", "property": "point defect", "of": {"defect": "Al on Ge's site"}, "method": {"name": "r²SCAN+rVV10 supercell at one k-point, searched from several starting structures in PBEsol, corrected for its size, and set against HSE06's band edges, with the energies of the states that are stable or nearly so from a larger supercell of 100 atoms", "program": "VASP 6.6.1, with our DFT code for the band edges and the permittivity, and pydefect 0.10.1 for the correction", "known_error": "Twenty donors' levels were 0.15 eV from measured ones on average, but the seven deeper than 0.1 eV were 0.4 off and the worst 1.4; formation energies were 0.5 eV off for Schottky and Frenkel pairs, nearly all in halides, and a like calculation of neutral oxygen vacancies was 0.8 eV off; those tests had no larger supercell."}, "notes": ["Charges from +1 to −1 were calculated, in a supercell of 50 atoms whose images lie 10.8 Å apart. There, at one mean-value k-point, away from Γ, VASP relaxed 16 defect structures with PBEsol, and then, with r²SCAN+rVV10, the best at each charge that the defect held. A relaxation stops, often at its first step in the second functional, once it is predicted to gain under 4 meV more in the first or 8 meV in the second, and that gain is counted. One that runs out of steps may have up to 50 meV left. The size correction (after Kumagai and Oba) uses a static permittivity of 39 to 104 by axis.", "The remaining notes are on the crystal's structure and ground state.", "A real form can lie above another if it is made at high pressure or temperature. DFT can also misrank two forms, as r²SCAN puts rutile above anatase, and hcp Co above bcc.", "Without spin–orbit coupling, a narrow gap in r²SCAN+rVV10 of a compound of Sb, Te, Hg or Tl can be too wide as well as too narrow."], "caution": "Some of these results are doubtful; see the notes after them.", "values": {"host_band_gap_eV": 0.73, "stable_charges": [1, 0, -1], "transition_levels": [{"charges": "+1/0", "above_valence_band_eV": 0.18, "below_conduction_band_eV": 0.55}, {"charges": "0/-1", "above_valence_band_eV": 0.38, "below_conduction_band_eV": 0.34}], "formation_energy_with_fermi_level_at_valence_band_top_eV": {"+1": 0.89, "0": 1.06, "-1": 1.45}, "formation_energy_with_fermi_level_in_mid_gap_eV": 1.06, "growth_for_these_energies": {"favours_the_defect": "most", "chemical_potentials_from_elements_at_0_K_eV": {"Al": -1.21, "Ge": 0.0}, "in_equilibrium_with": ["elemental Ge", "solid AlGeTe₃ (structure by analogy)"]}, "unpaired_electrons": {"+1": 0, "0": 1, "-1": 0}, "capture_of_a_carrier": {"charge_before": -1, "captures": "hole", "zero_phonon_line_eV": 0.38, "relaxation_energy_eV": 0.1, "mean_phonon_energy_meV": 16, "huang_rhys_factor": 6.1, "classical_barrier_to_nonradiative_capture_eV": 0.2, "emission_peak_if_radiative_eV": 0.28, "emission_width_at_300_K_eV": 0.17}}, "structure": {"cell": {"a": 4.172, "c": 10.81}, "sites": [["Ge", "3a", 0, 0, 0], ["Te", "3a", 0, 0, 0.4677]], "relaxed_in": "r²SCAN+rVV10", "starting_structure": "a calculated one from the Materials Project"}, "ground_state": {"method": "r²SCAN+rVV10", "program": "our DFT code", "energy_above_hull_meV_per_atom": 24, "magnetic_order": "none"}, "notes_on_the_results": {"notes": ["Aligned by the mean electrostatic potential, HSE06's valence-band top lies 0.09 eV below r²SCAN+rVV10's, and its conduction-band bottom 0.12 eV above r²SCAN+rVV10's, whose gap is 0.52 eV with the supercell's settings. These values leave out spin–orbit coupling, which narrows the ground state's gap by 0.08 eV. Unless it is said below, a deep level stays put while those edges move, so its depth changes by that edge's shift.", "With r²SCAN+rVV10, VASP also relaxed the states that are stable or nearly so in a larger supercell, of 100 atoms whose images lie 14.0 Å apart, and corrected them likewise. That changed their energies by −0.02 eV at +1, −0.03 eV at 0 and +0.03 eV at −1. The results include those changes, while the structures, the relaxation that follows a capture and any other state's energy are the first cell's. Counting from the valence-band top, the first cell alone gave (+1/0) at 0.19 eV; (0/−1) at 0.32 eV.", "At a charge of −1, it has 6 Te at 2.86 to 3.11 Å, where Ge had 6 Te at 2.81 to 3.23 Å. At a charge of 0, with one unpaired electron, it has 6 Te at 2.79 to 3.10 Å, where Ge had 6 Te at 2.81 to 3.23 Å. At a charge of +1, it has 6 Te at 2.76 to 3.16 Å, where Ge had 6 Te at 2.81 to 3.23 Å.", "At a charge of −1 the defect can capture a hole from the valence-band top, which frees 0.38 eV. The atoms then move, by 1.9 amu^½ Å in mass-weighted distance, and give 0.10 eV to phonons, so the emission peaks at 0.28 eV. By the forces that set off that motion, the phonons' mean energy is 16 meV, and so the Huang–Rhys factor is 6.1. That makes the band 0.09 eV wide at half its height in the cold, and 0.17 eV at 300 K. The two states' parabolas cross 0.20 eV up, which is the classical barrier to capture without light. Any error in HSE06's gap passes into these energies. Stiff modes rule the phonons' mean energy, so the Huang–Rhys factor is a lower bound. In our tests in GaN, this method's emission peaks were 0.15 to 0.9 eV too low.", "The charge 0 is stable by only 0.10 eV, which is within this method's error, so it may not be stable at all. Only the nearest neighbours are listed, so longer bonds may be left out.", "The remaining notes are on the crystal's structure and ground state.", "The crystal lies 24 meV per atom above another structure of this formula, one from Alexandria in space group R-3m, whose strongest bonds, judged by their lengths, form layers."]}, "run_times": {"this_property": ["Our DFT code, r²SCAN single point, 2 runs (2 atoms): 4 s (9×9×9 k-mesh) and 7 s (196 k-points) on 4 vCPUs (Intel Xeon).", "Our DFT code, r²SCAN single point with band energies, 4 runs (2 atoms): from 4 s (432 k-points, bands at 45 k-points) to 12 s (432 k-points, bands at 249 k-points) on 4 vCPUs, summing to 24 s.", "Our DFT code, HSE06 single point with band energies (2 atoms, 7×7×7 k-mesh, bands at 8 k-points): 24 s on 16 vCPUs (AMD EPYC).", "Our DFT code, r²SCAN DFPT Γ-point phonons, permittivity and Born charges with their ground state (2 atoms, 9×9×9 k-mesh, 18×18×18 k-mesh for the density and further k-points of its own for the field's response): 2.0 min on 4 vCPUs (AMD EPYC).", "pydefect, finite-size charge corrections, 18 runs: 2 s each on 4 vCPUs, summing to 36 s.", "Its runs, timed or not, include those on the perfect crystal, and any on an element, but not those behind its hull of competing phases."]}}